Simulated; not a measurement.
{"formula": "TaWO5", "space_group": "C2/c", "property": "surface energy and band edges", "of": {"face": "(0 0 1)", "terminations": ["half a plane of O, with O at 0.55 Å and W at 0.85 Å beneath it as cut", "half a plane of O, with TaO at 0.77 Å beneath it as cut"]}, "method": {"name": "r²SCAN+U (U = 3 eV on W) on a slab, with HSE06 for the band edges that are marked so", "program": "dft"}, "notes": ["Those differ slightly, which adds to the error of any difference between the runs, and can by itself fail a check.", "The cut leaves half of one plane on each side, and a face that ends in a whole plane can have very different values.", "The cut breaks 9.5 Ta–O (1.94 to 2.37 Å) and 5.7 W–O (1.87 to 1.99 Å) bonds per nm², for the two new faces together.", "The slab's two sides differ, so its energy and stress are their means, and any pair of numbers is in the order of the terminations.", "The slab is bare and stoichiometric. A learned potential (PET-OMat) chose its cut and starting positions, from which r²SCAN+U relaxed it, with its middle held.", "The values leave out spin–orbit coupling.", "The remaining notes are on the crystal's structure and ground state.", "The gap in r²SCAN+U may be too narrow, but a U on Mo or W can also open a gap in a crystal that is really a metal.", "The magnetic orders were compared without spin–orbit coupling, which is strong on W, and can change which is lowest.", "r²SCAN+U can choose the wrong magnetic order, or give one to a crystal that really has none.", "A U can give moments to a compound with one d electron that really has none, as it does the metal SrVO₃, and VO₂, whose ions really pair."], "caution": "Some of these results are doubtful; see the notes after them.", "values": {"mean_surface_energy_J_per_m2": null, "ionisation_energy_eV": null, "electron_affinity_eV": null}, "structure": {"cell": {"a": 8.41, "b": 6.267, "c": 7.117, "beta": 114.77}, "sites": [["Ta", "4e", 0, 0.4714, 0.25], ["W", "4a", 0, 0, 0], ["O", "4e", 0, 0.1437, 0.25], ["O", "8f", 0.0148, 0.3159, 0.9545], ["O", "8f", 0.244, 0.0287, 0.6309]], "relaxed_in": "r²SCAN+U (U = 3 eV on W)", "starting_structure": "a calculated one from the Alexandria database", "slab": {"atoms": 84, "thickness_A": 19.4, "surface_cell": {"a": 6.27, "b": 8.41, "gamma": 90.0}}}, "ground_state": {"method": "r²SCAN+U", "program": "dft", "energy_above_hull_meV_per_atom": 29, "magnetic_order": "antiferromagnetic"}, "notes_on_the_results": {"notes": ["The slab, or the cell that it's set against, may not have kept the crystal's state of spins and orbitals, since the slab has under a quarter of that cell's gap. So its figures are unreliable, and none is given as a value.", "In the slab's middle, the orbitals that have a U started from the crystal's own filling. Near its faces they went on from a thinner slab's, which had started from that too. The free atoms were slightly shaken. Some or all of the outer W ions ended in another filling than the crystal's. The outer ions' other fillings weren't searched, and one may lie lower."], "on_the_method": {"known_error": "None applies, since it gives no value."}}, "run_times": {"this_property": ["The learned potential PET-OMat, first guess at the structure, which DFT may not use (28 atoms): 13 s on 4 vCPUs (AMD EPYC).", "The learned potential PET-OMat, screening and relaxations of candidate slabs, 4 runs: from 2.3 min (at most 96 atoms, 1 face) to 16 min (at most 200 atoms, 6 faces) on 16 vCPUs, summing to 34 min.", "r²SCAN+U relaxation in a fixed cell, 10 runs (spin-polarised): from 48 s (28 atoms, 32 k-points, 7 steps) to 7.6 min (84 atoms, 12 k-points, cell with vacuum, 11 steps) on 16 vCPUs (AMD EPYC), summing to 34 min.", "r²SCAN+U relaxation in a fixed cell, 2 runs (spin-polarised, cell with vacuum): 9.0 min (112 atoms, 16 k-points, 8 steps) and 31 min (168 atoms, 9 k-points, 16 steps) on 32 vCPUs (AMD EPYC).", "r²SCAN+U single point, 17 runs (spin-polarised): from 16 s (28 atoms, 48 k-points) to 6.3 min (168 atoms, 9 k-points, cell with vacuum) on 16 vCPUs (AMD EPYC), summing to 35 min.", "r²SCAN+U single point, 3 runs (spin-polarised, cell with vacuum): from 10 min (112 atoms, 36 k-points) to 63 min (140 atoms, 42 k-points) on 32 vCPUs, summing to 88 min.", "r²SCAN+U single point with band energies, 3 runs (spin-polarised, cell with vacuum): from 4.8 min (84 atoms, 20 k-points, bands at 20 k-points) to 14 min (168 atoms, 9 k-points, bands at 14 k-points) on 16 vCPUs (AMD EPYC), summing to 29 min.", "r²SCAN+U single point with band energies (28 atoms, 24 k-points, bands at 1 k-point, spin-polarised): 28 s on 4 vCPUs (AMD EPYC).", "HSE06 single point with band energies (28 atoms, 24 k-points, bands at 5 k-points, spin-polarised): 1.8 min on 16 vCPUs (AMD EPYC).", "PBEsol+U single point, 2 runs (28 atoms, 8 k-points, spin-polarised): 14 s each on 4 vCPUs (AMD EPYC).", "PBEsol+U search for the lowest filling of the orbitals (28 atoms, 8 k-points, spin-polarised, light settings): 77 s on 4 vCPUs (AMD EPYC).", "HSE06 single point with band energies (28 atoms, 24 k-points, bands at 5 k-points, spin-polarised): 5.4 min on 16 vCPUs (AMD EPYC).", "HSE06 single point, 2 runs (4 k-points, spin-polarised, cell with vacuum): 88 min (84 atoms) and 2.7 h (112 atoms) on 32 vCPUs.", "HSE06 single point (56 atoms, 6 k-points, spin-polarised, cell with vacuum): 44 min on 16 vCPUs (AMD EPYC).", "r²SCAN+U relaxation in a fixed cell (112 atoms, 4 k-points, spin-polarised, cell with vacuum, 17 steps): 1.8 h on 16 vCPUs (AMD EPYC).", "r²SCAN+U single point, 2 runs (84 atoms, 12 k-points, spin-polarised, cell with vacuum): 16 to 21 min each on 16 vCPUs (AMD EPYC).", "r²SCAN+U single point (140 atoms, 9 k-points, spin-polarised, cell with vacuum): 30 min on 32 vCPUs (AMD EPYC).", "Together these used 304 vCPU-hours.", "These runs were for 6 cuts of its faces together."]}}